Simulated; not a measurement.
{"formula": "Rh2CoAl", "space_group": "P4/mmm", "property": "orbital make-up of the electronic states", "method": {"name": "r²SCAN, with Löwdin's projections of the states", "program": "our DFT code", "known_error": "In our tests on 61 crystals, our DFT code and VASP agreed within 0.05 eV on a centre and 1 point on a share nine times in ten, but another choice of orbitals often changes a share by 10 to 60% of itself, and typically moves a centre by 0.1 eV, or by 0.3 for an early metal's d and 0.7 for a metal's p."}, "notes": ["Our DFT code projects the states on free atoms' orbitals, made orthogonal by Löwdin's method, and our own script averages over energy, so counts and shares are approximate.", "A shell's centre is the mean energy of the middle 80% of its filled states, over all its element's atoms, and its marks are the means around their 10% and 90% points. Its count includes its share of the bonds, so a formally empty shell has one too.", "Energies are from the Fermi level, and states are counted down to −12 eV, or −17 for Al 3p. A shell may have gaps between its marks, so its centre is a mean and needn't be a level. Weight in a distant band can pull a mark far out, and the centre too.", "Densities of states are of both spins, and are converged to about 5%, except beside narrow peaks and in dips. Those at the Fermi level are averaged over about 0.1 eV, so beside a steep edge they take in its tail.", "The rest of the states lies in shells that aren't named, such as most elements' outer s, or in no orbital, as between the atoms. Most metals' empty p shells aren't projected on, so their neighbours' counts and shares take in part of that weight.", "The remaining notes are on the crystal's structure and ground state.", "r²SCAN puts the magnetic metals Cr, Fe and Co too low in energy beside many of their compounds, so one that has been made can seem unstable, most of all where that element is among its competing phases.", "r²SCAN can give a metal moments that are too large, or that the real one lacks, and can choose the wrong order."], "values": {"filled_shells": {"Rh 4d": {"electrons_per_atom": 8.5, "centre_eV": -3.03, "lower_mark_eV": -5.3, "upper_mark_eV": -1.1}, "Co 3d": {"electrons_per_atom": 7.5, "centre_eV": -3.02, "lower_mark_eV": -5.0, "upper_mark_eV": -0.6}, "Al 3p": {"electrons_per_atom": 2.1, "centre_eV": -4.36, "lower_mark_eV": -7.5, "upper_mark_eV": -1.3}}, "states_at_the_fermi_level_per_eV_per_atom": 0.55, "mean_states_per_eV_per_atom_in_ranges_from_the_fermi_level": {"−1.5 to 0 eV": 0.87, "−0.3 to 0 eV": 0.58, "0 to 0.3 eV": 0.61, "0 to 1.5 eV": 0.7}, "shares_at_the_fermi_level_percent": {"Co 3d": 53, "Rh 4d": 37, "Al 3p": 5, "the rest": 5}, "states_at_the_fermi_level_per_eV_per_atom_of_its_element": {"Rh 4d": 0.41, "Co 3d": 1.16, "Al 3p": 0.1}}, "structure": {"cell": {"a": 2.922, "c": 6.1}, "sites": [["Rh", "2g", 0, 0, 0.2554], ["Co", "1c", 0.5, 0.5, 0], ["Al", "1d", 0.5, 0.5, 0.5]], "relaxed_in": "r²SCAN", "starting_structure": "a calculated one from the Alexandria database"}, "ground_state": {"method": "r²SCAN", "program": "our DFT code", "energy_above_hull_meV_per_atom": 50, "magnetic_order": "ferromagnetic"}, "notes_on_the_results": {"notes": ["Within 1.5 eV of the Fermi level the density of states, per eV and atom and averaged over about 0.1 eV, is highest (1.29) at −1.30 eV. Within 1.5 eV of the Fermi level it is lowest (0.42) at the upper end of that range."]}, "run_times": {"this_property": ["Our DFT code, r²SCAN single point with density of states (4 atoms, 864 k-points, 5,324-point k-mesh for the density of states, spin-polarised): 84 s on 4 vCPUs (Intel Xeon)."]}}